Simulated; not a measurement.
{"formula": "AuSc4N3", "space_group": "P6_3/mmc", "property": "electric field gradients and quadrupole couplings", "method": {"name": "r²SCAN", "program": "dft", "known_error": "These runs use the DFT code's usual PAW data, as the ground state did."}, "notes": ["The gradients are for atoms at rest. Vzz is the tensor's principal value of largest size. A coupling is the size of eQVzz/h, for the isotope's tabulated quadrupole moment Q (Stone, IAEA, INDC(NDS)-0833, 2021). A site's number counts its element's sites in the structure's order.", "Spin–orbit coupling is left out, which can move the gradients at and beside Au. In our tests it moved some heavy elements' by next to nothing, and Bi's in Bi₂Se₃ by over half.", "The gradients are those of the magnetic state, whose order, uneven filling of the orbitals or slight distortion can give a site a gradient or an asymmetry that the structure's symmetry forbids. Where it makes a site's atoms differ, the largest is given. An NQR line leaves out the hyperfine field of that order, which would split it."], "caution": "The crystal's structure or ground state is in some doubt; see the notes after the results.", "values": {"sites": {"Au": {"Vzz_1e21_V_per_m2": -21.9, "asymmetry": 0.0, "Vzz_axis": "along c", "isotope": "197Au", "quadrupole_coupling_size_MHz": 289, "highest_NQR_line_MHz": 145}, "Sc1": {"Vzz_1e21_V_per_m2": -0.04, "asymmetry": 0.0, "isotope": "45Sc", "quadrupole_coupling_size_MHz": 0.214, "highest_NQR_line_MHz": 0.046}, "Sc2": {"Vzz_1e21_V_per_m2": 0.04, "asymmetry": 0.0, "isotope": "45Sc", "quadrupole_coupling_size_MHz": 0.228, "highest_NQR_line_MHz": 0.049}, "N1": {"Vzz_1e21_V_per_m2": 0.29, "asymmetry": 0.0, "isotope": "14N", "quadrupole_coupling_size_MHz": 0.142, "highest_NQR_line_MHz": 0.106}, "N2": {"Vzz_1e21_V_per_m2": 0.16, "asymmetry": 0.0, "isotope": "14N", "quadrupole_coupling_size_MHz": 0.078, "highest_NQR_line_MHz": 0.058}}}, "structure": {"cell": {"a": 3.206, "c": 24.328}, "sites": [["Au", "2c", "1/3", "2/3", 0.25], ["Sc", "4e", 0, 0, 0.1564], ["Sc", "4f", "1/3", "2/3", 0.0518], ["N", "2a", 0, 0, 0], ["N", "4f", "1/3", "2/3", 0.6085]], "relaxed_in": "r²SCAN", "starting_structure": "a calculated one from the Open Quantum Materials Database"}, "ground_state": {"method": "r²SCAN", "program": "dft", "energy_above_hull_meV_per_atom": 83, "magnetic_order": "ferromagnetic", "kind_of_order_is_decided_in_this_method": false}, "notes_on_the_results": {"notes": ["By Löwdin's projections in the DFT code, Au's d orbitals hold 9.65 electrons, and dxy + dx²−y² − (dxz + dyz)/2 − dz² is +0.07, with z along the axis of Vzz. These counts move charge from anions to cations, so they compare only between sites with like neighbours, and to about 0.03 electron. A positive imbalance makes Vzz more positive, but uneven p orbitals, which aren't counted, often outweigh it.", "The gradient at Au is less sure than the known error says. Those of linear gold(I) were 11 to 38% too small, and those of square-planar gold(III) up to 1.9 mm/s off, most of all where the measured one is near zero.", "At Sc1, Sc2, N1 and N2, a coarser mesh of k-points may change the gradient by up to a quarter, or by 0.04 × 10²¹ V/m² where it is small.", "The remaining notes are on the crystal's structure and ground state.", "The magnetic order is undecided, since a rougher run with opposed spins, which are slight within the atomic spheres, ended near or below parallel spins and wasn't followed up. DFT often gives a metal weak moments that the real one lacks, so this one's may not be real."]}, "run_times": {"this_property": ["r²SCAN single point with electric field gradients (16 atoms, 1,200 k-points, spin-polarised): 2.2 min on 4 vCPUs (Intel Xeon).", "r²SCAN single point with electric field gradients on a coarser k-mesh as a check (16 atoms, 450 k-points, spin-polarised): 2.7 min on 4 vCPUs (Intel Xeon).", "r²SCAN single point (16 atoms, 450 k-points, spin-polarised): 19 s on 16 vCPUs (AMD EPYC).", "Together these used 25 vCPU-minutes."]}}